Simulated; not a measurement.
{"formula": "Hg3ZnS4", "space_group": "P-43m", "property": "band gap", "method": {"name": "HSE06, without phonons or spin–orbit coupling, but for the values that name the coupling", "program": "dft", "known_error": "In our tests on 150 semiconductors to which it gave 1 to 4 eV, HSE06 missed the measured gap by 0.3 eV on average, and was up to about 1 eV too narrow in ionic ones."}, "notes": ["The change that spin–orbit coupling makes to the gap is from HSE06 made self-consistent with it.", "The remaining notes are on the crystal's structure and ground state.", "The ground state's two gaps alone don't show whether spin–orbit coupling has inverted the bands."], "values": {"band_gap_eV": 1.04, "gap_type": "direct", "valence_top_at": "Γ", "conduction_bottom_at": "Γ", "least_direct_gap_eV": 1.04, "band_gap_with_spin_orbit_eV": 1.04, "least_direct_gap_with_spin_orbit_eV": 1.04}, "structure": {"cell": {"a": 5.757}, "sites": [["Hg", "3c", 0, 0.5, 0.5], ["Zn", "1a", 0, 0, 0], ["S", "4e", 0.2343, 0.2343, 0.2343]], "relaxed_in": "r²SCAN+rVV10", "starting_structure": "a calculated one from the Alexandria database"}, "ground_state": {"method": "r²SCAN+rVV10", "program": "dft", "energy_above_hull_meV_per_atom": 42, "band_gap_eV": 0.4, "band_gap_with_spin_orbit_eV": 0.36, "magnetic_order": "none"}, "run_times": {"this_property": ["HSE06 single point with band energies (8 atoms, 5×5×5 k-mesh, bands at 2 k-points): 26 s on 16 vCPUs (AMD EPYC).", "HSE06+SOC single point (8 atoms, 5×5×5 k-mesh): 66 s on 16 vCPUs (AMD EPYC).", "Together these used 25 vCPU-minutes."]}}